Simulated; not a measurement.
{"formula": "Ta5Mo3", "space_group": "P2/m", "property": "relaxed structure and formation energy", "method": {"name": "r²SCAN", "program": "dft", "known_error": "On alloys and other crystals with few anions or none in our tests, it missed measured formation enthalpies by 0.05 eV per atom and volumes by 1.5% on average. Its competing phases and elements may have used any of our builds. Put on one zero, their energies agreed within 0.13 meV per atom in nine of ten, but about one magnetic run in fifty ended in another state."}, "notes": ["A learned potential took the relaxation's first steps, and DFT finished it. No distortion of lower symmetry was looked for, except any that an order of spins or orbitals brings, so the crystal may be unstable against one.", "The values with spin–orbit coupling rest on a further run, with no atom moved. All the others leave it out.", "The hull is built from a list of measured and predicted phases of these elements, in the same method. Most of those were relaxed by a learned potential and then loosely by DFT, which in a few left the potential's cell as it was.", "In our tests the cohesive energies of 22 transition metals missed by 0.4 eV per atom on average, and a compound carries its elements' errors in proportion.", "The states at the Fermi level are averaged over about 0.1 eV.", "A label such as Ta1 counts that element's sites, in the structure's order.", "The formation energy is relative to bcc Ta and bcc Mo."], "caution": "Some of these results are doubtful; see the notes after them.", "structure": {"cell": {"a": 5.413, "b": 4.535, "c": 5.622, "beta": 99.91}, "sites": [["Ta", "1a", 0, 0, 0], ["Ta", "2m", 0.4819, 0, 0.7466], ["Ta", "2n", 0.2385, 0.5, 0.3764], ["Mo", "1c", 0, 0, 0.5], ["Mo", "2n", 0.2581, 0.5, 0.8814]], "relaxed_in": "r²SCAN", "before_relaxation": {"source": "a calculated one from the Alexandria database", "space_group": "P2/m", "cell": {"a": 5.425, "b": 4.554, "c": 5.666, "beta": 100.26}, "sites": [["Ta", "1a", 0, 0, 0], ["Ta", "2m", 0.483, 0, 0.7466], ["Ta", "2n", 0.2392, 0.5, 0.3759], ["Mo", "1c", 0, 0, 0.5], ["Mo", "2n", 0.2572, 0.5, 0.8812]]}}, "values": {"formation_energy_eV_per_atom": -0.165, "energy_above_hull_meV_per_atom": 5, "cohesive_energy_eV_per_atom": 7.25, "band_gap_eV": 0.0, "states_at_fermi_level_per_eV_per_atom": 0.77, "unenhanced_sommerfeld_coefficient_mJ_per_K2_per_mol_of_atoms": 1.82, "density_g_per_cm3": 14.57, "volume_Å3_per_atom": 17.0, "magnetic_order": "none", "formation_energy_with_spin_orbit_eV_per_atom": -0.171, "band_gap_with_spin_orbit_eV": 0.0, "states_at_fermi_level_with_spin_orbit_per_eV_per_atom": 0.76, "dimensions_of_bonding": 3, "is_polar": false, "nearest_neighbours_Å": {"Mo–Mo": 2.73, "Ta–Mo": 2.74}, "neighbours": {"Ta1": "6 Mo (4 at 2.80 and 2 at 2.81 Å) and 8 Ta (2 at 2.92, 2 at 3.18 and 4 at 3.22 Å)", "Ta2": "6 Mo (3 at 2.74, 2 at 3.24 and 1 at 3.34 Å) and 8 Ta at 2.81 to 3.20 Å", "Ta3": "6 Mo (5 at 2.76 to 2.83 and 1 at 3.30 Å) and 8 Ta at 2.88 to 3.22 Å", "Mo1": "10 Ta (8 at 2.74 to 2.81 and 2 at 3.34 Å) and 4 Mo at 3.26 Å", "Mo2": "4 Mo (1 at 2.73, 2 at 3.26 and 1 at 3.30 Å) and 10 Ta (7 at 2.74 to 2.83 and 3 at 3.24 to 3.30 Å)"}, "lowest_mixture_of_other_formulas": [{"formula": "Ta3Mo2", "space_group": "R-3m", "share_of_atoms": 0.625, "formation_energy_eV_per_atom": -0.177, "structure_is_from": "Alexandria"}, {"formula": "Ta2Mo", "space_group": "I4/mmm", "share_of_atoms": 0.375, "formation_energy_eV_per_atom": -0.158, "structure_is_from": "Alexandria"}], "energy_above_that_mixture_meV_per_atom": 5}, "notes_on_the_results": {"notes": ["Another structure of this formula, one from OQMD in space group P4/mmm, lies 5 meV per atom below the crystal. That structure has a formation energy of −0.170 eV per atom and 17.0 Å³ per atom, and is listed with 8 atoms in its primitive cell. On its own mesh of k-points, that structure's gap is zero in r²SCAN.", "No lower state came from starting with parallel or opposed spins."]}, "run_times": {"relaxation_and_ground_state": ["The learned potential PET-MAD, first guess at the structure, which DFT may not use (8 atoms): 15 s on 4 vCPUs (AMD EPYC).", "r²SCAN single point, 17 runs (8 atoms): from 11 s (240 k-points, light settings) to 31 s (240 k-points, spin-polarised, light settings) on 4 vCPUs (AMD EPYC), summing to 6.2 min.", "r²SCAN single point, 3 runs: from 10 s (8 atoms, 648 k-points) to 17 s (16 atoms, 120 k-points, spin-polarised, light settings) on 16 vCPUs (AMD EPYC), summing to 42 s.", "r²SCAN relaxation, 2 runs (8 atoms): 16 s (280 k-points, 7 steps) and 21 s (648 k-points, 5 steps) on 16 vCPUs (AMD EPYC).", "r²SCAN single point with band energies (8 atoms, 336 k-points, bands at 454 k-points): 14 s on 16 vCPUs (AMD EPYC).", "r²SCAN single point with density of states (8 atoms, 128 k-points, 1,024-point k-mesh for the density of states): 10 s on 16 vCPUs (AMD EPYC).", "r²SCAN+SOC single point with density of states (8 atoms, 128 k-points, 1,024-point k-mesh for the density of states): 29 s on 16 vCPUs (AMD EPYC).", "Together these used 61 vCPU-minutes."]}}